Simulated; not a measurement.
{"film": "amorphous In–Ga oxide (In:Ga = 2:1)", "defect": "one H in an oxygen vacancy", "series": "Single H atoms in oxygen vacancies in amorphous In–Ga oxide (In:Ga = 2:1), from site to site", "method": "Plane-wave PAW DFT in our DFT code, at the one k-point (¼, ¼, ¼) and at the film's own fixed lattice. r²SCAN found the structures, with the middle of a smooth cutoff at 330 eV in the searches and then at 540 eV. HSE06, DD-PBE0 and HISS are single points at those structures, at 510 eV. DD-PBE0 has 1/ε∞ = 0.259 of exact exchange, by the film's calculated ε∞, and HISS is a double range-separated hybrid. An even number of electrons was relaxed without spin, and then tested for a lower magnetic state in r²SCAN, but in the hybrids only at saddles with a narrow gap. \"HSE06, relaxed\" is no single point, but has each structure converged again in HSE06. At each charge DFT relaxed starting structures about the site, and for a full shell that stayed there a learned potential proposed more. The lowest form at the site was taken, which needn't be the lowest in the cell. Where hops were searched, it then settled, step by step, into any lower minimum that it reaches with its electrons kept, either over less than 0.2 eV or, if that minimum is no hop away, by a way no higher than its lowest hop. Values are for the settled form unless they say otherwise. Only forms with the H on metal were searched, and a hydroxyl beside trapped electrons may lie lower. Further electrons count as the defect's if a metal within 4.2 Å of the H has a good share of them, so their trap may be a new bond beside it. Some starts at −1 moved metals or an O by 1 to 3 Å to make room for one, and how fast such a form arises is unknown. The learned potential followed up only the first round of those starts, and only where that gave a new or lower form. A formation energy has the Fermi level at the conduction edge, counts O from ½O₂ and H from ½H₂ at rest, and has Kumagai and Oba's correction for a charge's images. A level (q/q′) is the Fermi level at which those charges tie. Levels are counted from the same method's conduction edge in the perfect cell, with its atoms at rest, so a negative one is in the gap and a positive one in the band. That edge is at Γ, from a 2×2×2 mesh. Electrons that spread over more than a quarter of the atoms are the band's, and give no value. Atoms' shares and charges, lengths and harmonic wavenumbers are r²SCAN's. A free energy adds the ideal gas and three modes for each atom that comes or goes, and no other change in the film's vibrations or edges. To see whether the glass itself had relaxed, each full shell's form was undone, with any missing O put back in the best of up to 25 holes. A form one hop away wasn't, and may include such a gain. It's the end of one of the lowest few hops, and others may end lower. In, Ga and Zn count as bonded to O within 2.65, 2.35 and 2.5 Å, and to H within 2.45, 2.2 and 2.25. A bond to O is broken or made if it passes that by 0.15 Å on both sides. Coordinates are in Å from the O, the vacant site, the H or the middle of two H.", "film's_making": "The film is modelled by 8 cubic, periodic and stoichiometric cells of 180 atoms, with no surface and no hydrogen of their own. A learned potential cooled each from a melt, at 10 K/ps from 1,900 to 700 K, at no pressure. r²SCAN relaxed the cells to zero pressure, though a cube keeps a shear stress of about 1 GPa, and aged them: it put a vacancy (neutral, and +2) or a proton at each O, or a hydride beside each metal atom, relaxed, undid that and relaxed again, and kept any form that was over 0.04 eV lower with no O–O or metal–metal bond. A wider search can still find lower ones. A sputtered or ALD film isn't made so, and its structure may differ.", "known_errors": "At 34 sites r²SCAN's search was repeated with twice the effort and another seed. Of their 60 forms, 49 kept their energy within 0.05 eV. Seven came out lower, by up to 0.4 eV (about 30% of r²SCAN's gap), and four higher, by up to 0.75. Forms in five compositions were relaxed again in cells eight times as large, in r²SCAN at the lower cutoff and with no new search. Some bare vacancies then gave their electrons to the band, and fell by 0.4 to 1.5 eV (30% of r²SCAN's gap or more), so the small cell can hold forms that a film wouldn't. They were all three neutral ones whose filled level lay within 0.3 eV of the conduction edge, three of 13 from there to 0.7, and seven of nine at +1 within 0.6, but none of 13 deeper forms. With electrons kept at the defect, 39 levels moved by 0.05 eV (root mean square; 4% of that gap), and 81 formation energies by 0.06, but 20 others, in which more than five atoms move over 0.5 Å, by 0.18 (15%). At the same structures, 16 r²SCAN levels differed in VASP by 0.04 eV, and 40 formation energies by 0.07 (root mean squares; 3 and 5% of the gap). From each method's conduction edge, 29 levels lay on average 0.57 eV higher in r²SCAN than in the RPA with G₀W₀'s edge, and 0.40 higher in HSE06 (19 and 14% of G₀W₀'s gap). DD-PBE0's and HISS's differed from the RPA's by 2 and 5% of it (root mean squares), though their gaps are 17% wider. Those tests were made before starts that rearrange the film were added at −1. With about twice the starts, that form's energy then stayed within 0.05 eV at 11 of 16 sites, fell at two, by up to 0.7 eV (about half of r²SCAN's gap), and rose at three, by up to 0.5. In cells eight times as large, 20 forms with two electrons trapped beside one H were relaxed again too. Five of the nine whose filled level lay over r²SCAN's conduction edge or within 0.3 eV of it gave them to the band, but none of 11 deeper ones. With their electrons kept, their levels moved by 0.05 eV (root mean square; 3% of r²SCAN's gap). ", "lab_check": "We found no measured thermodynamic level or formation energy of this defect in an amorphous film, so those and their trends with composition are unchecked. In crystalline ZnO, r²SCAN makes H on an O site a shallow donor, as is observed. Five of hydrogen's harmonic wavenumbers in crystalline ZnO and In₂O₃ were 5.3% from measured ones in r²SCAN (root mean square, with the stretches' anharmonicity taken out), which just misses our bar of 5%. This defect's two were 8% low and 5% high. HSE06's gap of amorphous InGaZnO₄ is 21% under measured ones, and DD-PBE0's and HISS's are 8 to 9% over.", "cell": {"atoms": "In48 Ga24 O108", "side_Å": 13.2, "film's_density_g/cm³": 6.44}, "site": "cell 5, site 131 (In3Ga), an O that was chosen at random, apart from its cell's others", "that_O_in_the_perfect_film": {"its_metals_(and_how_many_O_each_has)": "Ga at 1.98 Å (5 O), In at 2.11 Å (6 O), In at 2.16 Å (6 O), In at 2.19 Å (6 O)", "Bader_charge_e": -1.3, "electron's_potential_energy_over_the_mean_at_O_eV": -0.13, "atoms_within_3.5_Å_xyz": "O 0.00 0.00 0.00; Ga -0.14 1.64 -1.10; In -1.24 -1.06 1.33; In 1.20 -1.11 -1.41; In 1.48 0.69 1.45; O 0.86 2.47 0.30; O 0.55 0.61 -2.52; O 2.81 -0.06 -0.25; O 0.07 -0.26 2.87; O -2.78 0.32 0.91; O 1.33 -2.74 -0.18; O -1.57 -2.80 -0.07; O -1.77 2.40 -1.53; O -2.38 -0.75 -2.36"}, "cell's_gap_eV": {"r²SCAN": 1.41, "HSE06": 2.38, "DD-PBE0": 3.16, "HISS": 3.32, "HSE06, relaxed": 2.33}, "calculated_static_permittivity_in_the_correction": 14.8, "charges": [{"charge": "+1", "starting_structures": "23", "hydrogen_is": "H on metal", "hydrogen": [{"nearest_O_Å": 2.531, "its_metals": "In at 1.89 Å (5 O), In at 2.02 Å (5 O), In at 2.18 Å (5 O)", "Bader_charge_e": -0.49}], "from_the_chosen_site_Å": 0.5, "film's_change": {"furthest_move": "O by 0.73 Å", "move_over_0.5_Å": "3 O", "bonds_broken": "2 In–O and 1 Ga–O", "bonds_made": "1 In–O"}, "atoms_within_3.5_Å_xyz": "H 0.00 0.00 0.00; In -1.35 -0.78 1.06; In 1.33 1.04 1.11; In 1.03 -0.88 -1.71; O -0.10 0.63 -2.45; O -0.05 0.09 2.58; O 2.56 0.29 -0.61; O 1.19 -2.46 -0.49; Ga -0.37 2.20 -1.65; O 0.59 2.73 -0.15; O -2.83 0.62 0.51; O -1.68 -2.48 -0.39; O -0.16 -2.65 1.85; O 2.57 -0.53 2.11", "H's_wavenumbers_cm⁻¹": [1392, 1035, 686], "formation_energy_eV": {"r²SCAN": 2.89, "HSE06": 2.72, "DD-PBE0": 3.06, "HISS": 3.1, "HSE06, relaxed": 2.85}, "of_which_the_images'_correction_in_r²SCAN_eV": 0.09, "to_add_for_a_free_energy_eV": {"for its O, against 0.2 bar of O₂": {"100 °C": -0.4}, "for its H, against 0.05 bar of H₂": {"100 °C": 0.31}, "note": "Those two gases can't be in equilibrium together. In H₂, water sets a far lower potential for O, which wasn't calculated."}}, {"charge": "0", "starting_structures": "10, of which 5 gave electrons to the conduction band and 1 trapped their charge elsewhere in the film", "hydrogen_is": "H on metal", "hydrogen": [{"nearest_O_Å": 2.649, "its_metals": "In at 1.95 Å (5 O), In at 2.09 Å (4 O), In at 2.11 Å (5 O)", "Bader_charge_e": -0.49}], "trapped_electrons": {"of_the_highest_filled_level": "In with 4 O has 32% (and gains 0.59 e)"}, "from_the_chosen_site_Å": 0.37, "film's_change": {"furthest_move": "O by 1.95 Å", "move_over_0.5_Å": "6 O and 2 In", "bonds_broken": "8 In–O and 1 Ga–O", "bonds_made": "7 In–O and 1 Ga–O"}, "trapped_electrons'_Kohn–Sham_level_eV": {"r²SCAN": 0.06, "HSE06": -0.39, "DD-PBE0": -1.1, "HISS": -0.91, "HSE06, relaxed": -0.46}, "formation_energy_eV": {"r²SCAN": 5.08, "HSE06": 4.9, "DD-PBE0": 4.93, "HISS": 5.22, "HSE06, relaxed": 5.02}}, {"charge": "−1", "starting_structures": "99, of which 78 gave electrons to the conduction band, 2 trapped their charge elsewhere in the film and 1 went to another place or bonding", "hydrogen_is": "H on metal", "hydrogen": [{"nearest_O_Å": 2.556, "its_metals": "In at 1.81 Å (5 O), In at 1.99 Å (5 O), In at 2.35 Å (4 O)", "Bader_charge_e": -0.48}], "trapped_electrons": {"of_the_highest_filled_level": "Ga with 3 O has 20% (and gains 0.69 e), In with 4 O has 15% (and gains 0.56 e)", "closest_of_those_metals": "Ga–In at 2.70 Å, against 3.08 in the perfect film"}, "from_the_chosen_site_Å": 0.53, "film's_change": {"furthest_move": "O by 2.58 Å", "move_over_0.5_Å": "4 O", "bonds_broken": "3 In–O and 3 Ga–O", "bonds_made": "3 In–O and 3 Ga–O"}, "atoms_within_3.5_Å_xyz": "H 0.00 0.00 0.00; In -1.27 -0.83 0.98; In 1.34 1.02 1.06; In 1.02 -0.67 -2.01; O 0.00 0.00 2.56; Ga -0.11 1.77 -1.85; O 2.57 0.25 -0.56; O 1.13 -2.36 -0.77; O 0.60 2.66 -0.28; O -2.78 0.54 0.42; O -1.66 -2.54 -0.50; O -0.08 -2.71 1.71; O 2.63 -0.60 2.04; O -1.10 2.47 2.11", "H's_wavenumbers_cm⁻¹": [1577, 1009, 594], "trapped_electrons'_Kohn–Sham_level_eV": {"r²SCAN": -0.66, "HSE06": -1.29, "DD-PBE0": -2.04, "HISS": -1.94, "HSE06, relaxed": -1.3}, "formation_energy_eV": {"r²SCAN": 4.99, "HSE06": 4.53, "DD-PBE0": 4.2, "HISS": 4.38, "HSE06, relaxed": 4.61}, "of_which_the_images'_correction_in_r²SCAN_eV": 0.06, "to_add_for_a_free_energy_eV": {"for its O, against 0.2 bar of O₂": {"100 °C": -0.4}, "for its H, against 0.05 bar of H₂": {"100 °C": 0.31}, "note": "Those two gases can't be in equilibrium together. In H₂, water sets a far lower potential for O, which wasn't calculated."}}], "level_(+1/−1)_from_the_conduction_edge_eV": {"r²SCAN": 1.05, "HSE06": 0.9, "DD-PBE0": 0.57, "HISS": 0.64, "HSE06, relaxed": 0.88}, "stable_charge_at_the_conduction_edge,_before_any_hop": {"r²SCAN": "+1", "HSE06": "+1", "DD-PBE0": "+1", "HISS": "+1", "HSE06, relaxed": "+1"}, "those_methods_agree_on_it": true, "formation_energy_of_this_site's_vacancy_with_no_H,_before_any_settling_elsewhere,_by_charge_eV": {"+2": {"r²SCAN": 3.1, "HSE06": 3.16, "DD-PBE0": 3.86, "HISS": 4.12}, "0": {"r²SCAN": 3.65, "HSE06": 3.4, "DD-PBE0": 3.46, "HISS": 3.8, "HSE06, relaxed": 3.46}}, "energy_of_filling_it_from_H₂,_for_each_H,_with_electrons_at_the_conduction_edge_eV": {"from charge 0 to +1": {"r²SCAN": -0.76, "HSE06": -0.68, "DD-PBE0": -0.4, "HISS": -0.7, "HSE06, relaxed": -0.61}, "from charge +2 to +1": {"r²SCAN": -0.21, "HSE06": -0.44, "DD-PBE0": -0.8, "HISS": -1.02}}, "repeats": [{"method": "Exact exchange with RPA correlation in our DFT code, on r²SCAN's orbitals, with a screening cutoff of 200 eV and at the same k-point and structures. The program warns of so coarse a mesh, but in one InGaZnO₄ cell a 2×2×2 one moved a level and two barriers by under 0.01 eV (about 1% of a barrier). The gap and the edge are G₀W₀'s, on r²SCAN, with a 2×2×2 mesh and a screening cutoff of 100 eV, and the images' correction is r²SCAN's.", "cell's_gap_eV": 2.7, "level_(+1/−1)_from_the_conduction_edge_eV": 0.54}], "notes": ["At charge 0, in r²SCAN, HSE06 and relaxed HSE06, the highest filled level lies over the conduction edge or within 0.6 eV of it, so in a larger cell the band may take its electrons.", "At charge −1, the film doesn't go back once the defect is undone, but in r²SCAN stays 0.29 eV over where it began.", "HSE06's relaxation of the perfect film moved an atom by 0.6 Å, so its formation energies may include a change of the film's own."], "note_on_the_runs": "A run of rough relaxations has up to four, with the time of all and the steps of the longest.", "run_times": ["rough r²SCAN relaxations of a search, in our DFT code, 13 runs (180 atoms): 62 to 528 s each on 8 vCPUs (AMD EPYC).", "relaxations with a learned potential, and not DFT (180 atoms): 7 s on one shared H100.", "rough r²SCAN relaxations of a search, in our DFT code, 47 runs (180 atoms): 95 to 3,496 s each on 4 vCPUs (AMD EPYC, AMD EPYC 9755, Intel Xeon).", "r²SCAN relaxation and single point, in our DFT code, 6 runs (180 atoms): 189 to 490 s each on 8 vCPUs (AMD EPYC, AMD EPYC 9755).", "single points in HSE06, DD-PBE0, HISS, with the search for lower states, in our DFT code, 2 runs (180 atoms): 39 to 40 s each on one H200.", "HSE06 relaxation and single point, in our DFT code, 2 runs (180 atoms): 21 to 22 s each on one H200.", "r²SCAN force constants by finite differences, in our DFT code, 3 runs (180 atoms): 160 to 385 s each on 8 vCPUs (AMD EPYC, AMD EPYC 9755).", "single points in HSE06, DD-PBE0, HISS, with the search for lower states, in our DFT code, 2 runs (180 atoms): 40 to 84 s each on one H100.", "HSE06 relaxation and single point, in our DFT code, 2 runs (180 atoms): 32 to 43 s each on one H100.", "the molecule O₂ in each method, in our DFT code (2 atoms): 82 s on one H200.", "the molecule H₂ in each method, in our DFT code (2 atoms): 61 s on one H200.", "single point with r²SCAN, then GW, in our DFT code (180 atoms): 46 s on one H100.", "single point with r²SCAN, then the RPA, in our DFT code (180 atoms): 104 s on one H200.", "single point with r²SCAN, then the RPA, in our DFT code (180 atoms): 328 s on one H100.", "single points in r²SCAN, HSE06, DD-PBE0, HISS, with the search for lower states, in our DFT code (180 atoms): 133 s on one H200.", "single points in HSE06, with the search for lower states, in our DFT code (180 atoms): 39 s on one H200."]}